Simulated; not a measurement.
{"formula": "Ba2ScInTe5", "space_group": "Cmc2_1", "property": "effective masses", "method": {"name": "r²SCAN+rVV10 without spin–orbit coupling or phonons, as the bare bands' conductivity masses, averaged over each edge's carriers at 300 K", "program": "The DFT code and BoltzTraP2 26.3.1", "known_error": "In our tests against HSE06 with spin–orbit coupling, r²SCAN's mean masses were 8% off for the electrons of 12 semiconductors and 13% off for the holes of nine, which were mostly too light."}, "notes": ["A carrier's mass is the harmonic mean over directions.", "The distance to the next band is the least at one k-point, among the states within 0.1 eV of the edge.", "Spin–orbit coupling on its heavy atoms can change the masses markedly.", "The remaining notes are on the crystal's structure and ground state.", "Without spin–orbit coupling, a narrow gap in r²SCAN+rVV10 of a compound of Sb, Te, Hg or Tl can be too wide as well as too narrow.", "With spin–orbit coupling a gap in r²SCAN+rVV10 is usually too narrow, so it needn't be nearer the real one than the gap without."], "structure": {"cell": {"a": 4.477, "b": 20.053, "c": 14.099}, "sites": [["Ba", "4a", 0, 0.1203, 0], ["Ba", "4a", 0, 0.1328, 0.3715], ["Sc", "4a", 0, 0.2104, 0.6654], ["In", "4a", 0, 0.443, 0.2494], ["Te", "4a", 0, 0.0533, 0.6306], ["Te", "4a", 0, 0.2915, 0.031], ["Te", "4a", 0, 0.3071, 0.3124], ["Te", "4a", 0, 0.3516, 0.6831], ["Te", "4a", 0, 0.4955, 0.9216]], "relaxed_in": "r²SCAN+rVV10", "starting_structure": "a calculated one from the Alexandria database"}, "values": {"electron_mass_mₑ": 0.39, "electron_masses_by_direction_mₑ": {"along a": 0.2, "along c": 0.39, "along b": 6.4}, "electron_density_of_states_mass_mₑ": 0.66, "effective_density_of_conduction_states_at_300_K_per_cm3": 1.4e+19, "conduction_bottom_at": "Γ", "distance_to_the_next_conduction_band_eV": 0.1, "hole_mass_mₑ": 1.0, "hole_masses_by_direction_mₑ": {"along b": 0.62, "along c": 1.5, "along a": 1.6}, "hole_density_of_states_mass_mₑ": 1.2, "effective_density_of_valence_states_at_300_K_per_cm3": 3.3e+19, "valence_top_at": "Γ", "distance_to_the_next_valence_band_eV": 0.01}, "ground_state": {"method": "r²SCAN+rVV10", "program": "dft", "energy_above_hull_meV_per_atom": 5, "magnetic_order": "none"}, "run_times": {"this_property": ["r²SCAN+rVV10 single point with band energies, 6 runs (18 atoms, 20 k-points): from 16 s (bands at 26 k-points) to 2.9 min (bands at 320 k-points) on 16 vCPUs (AMD EPYC), summing to 8.6 min.", "BoltzTraP2, band interpolation and Boltzmann transport (18 atoms, 9 bands, 531 irreducible k-points): 6 s on 4 vCPUs (AMD EPYC).", "Together these used 2.3 vCPU-hours."]}}